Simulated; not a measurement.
{"formula": "HfTi5Ru6", "space_group": "Immm", "property": "electric field gradients and quadrupole couplings", "method": {"name": "r²SCAN", "program": "dft", "known_error": "In our tests on 74 crystals, 83 quadrupole couplings of various elements lay typically 10% from the measured ones, and within 25% four times in five, though small ones can be far off."}, "notes": ["The gradients are for atoms at rest. Vzz is the tensor's principal value of largest size. A coupling is the size of eQVzz/h, for the isotope's tabulated quadrupole moment Q (Stone, IAEA, INDC(NDS)-0833, 2021). A site's number counts its element's sites in the structure's order.", "Spin–orbit coupling is left out, which can move the gradients at and beside Hf. In our tests it moved some heavy elements' by next to nothing, and Bi's in Bi₂Se₃ by over half."], "caution": "Some of these results are doubtful; see the notes after them.", "values": {"sites": {"Hf": {"Vzz_1e21_V_per_m2": null}, "Ti1": {"Vzz_1e21_V_per_m2": 0.27, "asymmetry": 0.04, "Vzz_axis": "along c", "isotope": "49Ti", "quadrupole_coupling_size_MHz": 1.63, "highest_NQR_line_MHz": 0.349}, "Ti2": {"Vzz_1e21_V_per_m2": 0.14, "asymmetry": 0.19, "Vzz_axis": "along a", "isotope": "49Ti", "quadrupole_coupling_size_MHz": 0.83, "highest_NQR_line_MHz": 0.177}, "Ti3": {"Vzz_1e21_V_per_m2": -0.12, "asymmetry": 0.5, "Vzz_axis": "along c", "isotope": "49Ti", "quadrupole_coupling_size_MHz": 0.715, "highest_NQR_line_MHz": 0.149}, "Ru1": {"Vzz_1e21_V_per_m2": 1.2, "asymmetry": 0.17, "isotope": "101Ru", "quadrupole_coupling_size_MHz": 13.4, "highest_NQR_line_MHz": 3.99}, "Ru2": {"Vzz_1e21_V_per_m2": 1.27, "asymmetry": 0.26, "isotope": "101Ru", "quadrupole_coupling_size_MHz": 14.2, "highest_NQR_line_MHz": 4.2}}}, "structure": {"cell": {"a": 4.376, "b": 6.199, "c": 13.13}, "sites": [["Hf", "2a", 0, 0, 0], ["Ti", "2d", 0.5, 0, 0.5], ["Ti", "4i", 0, 0, 0.3334], ["Ti", "4j", 0.5, 0, 0.1692], ["Ru", "4h", 0, 0.2436, 0.5], ["Ru", "8l", 0, 0.253, 0.1689]], "relaxed_in": "r²SCAN", "starting_structure": "a calculated one from the Alexandria database"}, "ground_state": {"method": "r²SCAN", "program": "dft", "energy_above_hull_meV_per_atom": 20, "magnetic_order": "none"}, "notes_on_the_results": {"notes": ["In 10²¹ V/m², Vzz comes out as −1.15 (asymmetry 0.48) at Hf. That isn't given as a value, since it changes much with the k-points.", "At Ti1, a coarser mesh of k-points changes the gradient by 24%.", "At Ti2, a coarser mesh of k-points changes the gradient by 27%.", "At Ti3, a coarser mesh of k-points changes the gradient by 26%.", "At Ru1 and Ru2, a coarser mesh of k-points may change the gradient by up to a quarter, or by 0.04 × 10²¹ V/m² where it is small."]}, "run_times": {"this_property": ["r²SCAN single point with electric field gradients (12 atoms, 1,125 k-points): 23 s on 16 vCPUs (AMD EPYC).", "r²SCAN single point with electric field gradients (12 atoms, 480 k-points): 33 s on 4 vCPUs (AMD EPYC).", "Together these used 8.3 vCPU-minutes."]}}